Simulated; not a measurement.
{"formula": "Ca2PdGa3", "space_group": "P6_3/mmc", "property": "Bader charges", "method": {"name": "r²SCAN, with Bader's analysis of the density", "program": "our DFT code", "known_error": "In our tests on over 100 crystals, our DFT code's and VASP's mean charges of an element differed by 0.01 e in the median, and by about 0.3 e at most, in perchlorates, where our DFT code's match a calculation with all the electrons."}, "notes": ["A Bader charge is not an oxidation state: in a salt it's usually smaller, and in an alloy it also counts how the atoms share the space.", "Our own script averages the atoms' charges, and gives any maximum of the density on a bond between two like atoms of a non-metal or metalloid to those atoms.", "Electrons between the atoms, as in an electride, count as an atom's unless the density has a maximum there."], "values": {"mean_charges_e": {"Ca": 1.32, "Pd": -1.14, "Ga": -0.5}, "mean_basin_volumes_Å3": {"Ca": 14.0, "Pd": 24.1, "Ga": 21.5}}, "structure": {"cell": {"a": 5.54, "c": 8.778}, "sites": [["Ca", "4f", "1/3", "2/3", 0.0581], ["Pd", "2a", 0, 0, 0], ["Ga", "6h", 0.8353, 0.6706, 0.25]], "relaxed_in": "r²SCAN", "starting_structure": "a calculated one from the Alexandria database"}, "ground_state": {"method": "r²SCAN", "program": "our DFT code", "energy_above_hull_meV_per_atom": 24, "magnetic_order": "none"}, "notes_on_the_results": {"notes": ["The remaining notes are on the crystal's structure and ground state.", "The crystal lies 24 meV per atom above another structure of this formula, one from Alexandria in space group Cm."]}, "run_times": {"this_property": ["Our DFT code, r²SCAN single point with Bader charges (12 atoms, 486 k-points): 18 s on 4 vCPUs (AMD EPYC)."]}}